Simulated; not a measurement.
{"formula": "LiCdPS4", "space_group": "I-4", "property": "orbital make-up of the electronic states", "method": {"name": "r²SCAN, with Löwdin's projections of the states", "program": "our DFT code", "known_error": "In our tests on 61 crystals, our DFT code and VASP agreed within 0.05 eV on a centre and 1 point on a share nine times in ten, but another choice of orbitals often changes a share by 10 to 60% of itself, and typically moves a centre by 0.1 eV, or by 0.3 for an early metal's d and 0.7 for a metal's p."}, "notes": ["Our DFT code projects the states on free atoms' orbitals, made orthogonal by Löwdin's method, and our own script averages over energy, so counts and shares are approximate.", "A shell's centre is the mean energy of the middle 80% of its filled states, over all its element's atoms, and its marks are the means around their 10% and 90% points. Its count includes its share of the bonds, so a formally empty shell has one too.", "In our tests against measurement (in arXiv:1505.05245 and arXiv:2007.11150), r²SCAN put the d states of Zn and Cd 1.6 to 3.2 eV too high.", "Energies are from the valence-band top, and states are counted down to −17 eV. A shell may have gaps between its marks, so its centre is a mean and needn't be a level. Weight in a distant band can pull a mark far out, and the centre too.", "The shares of the highest filled and the lowest empty state are means over any states that are degenerate with them. Those within 0.3 eV can differ, since a flatter band nearby can outweigh that state.", "The remaining notes are on the crystal's structure and ground state.", "The gap in r²SCAN is typically 20 to 30% too narrow, by our tests."], "caution": "Some of these results are doubtful; see the notes after them.", "structure": {"cell": {"a": 6.003, "c": 9.154}, "sites": [["Li", "2a", 0, 0, 0], ["Cd", "2b", 0, 0, 0.5], ["P", "2c", 0, 0.5, 0.25], ["S", "8g", 0.2, 0.2839, 0.1367]], "relaxed_in": "r²SCAN", "starting_structure": "a calculated one, made by putting other elements into a structure from the Materials Project or the Crystallography Open Database and relaxing it with the learned potential PET-OMat"}, "values": {"filled_shells": {"Cd 4d": {"electrons_per_atom": 10.0, "centre_eV": -7.65, "lower_mark_eV": -8.1, "upper_mark_eV": -7.0}, "P 3p": {"electrons_per_atom": 2.8, "centre_eV": null, "lower_mark_eV": null, "upper_mark_eV": -4.1}, "S 3p": {"electrons_per_atom": 4.8, "centre_eV": -2.13, "lower_mark_eV": -5.7, "upper_mark_eV": -0.4}}, "shares_within_0.3_eV_of_the_valence_band_top_percent": {"S 3p": 97, "Cd 4d": 2, "the rest": 2}, "shares_within_0.3_eV_of_the_conduction_band_bottom_percent": {"S 3p": 50, "P 3p": 3, "the rest": 47}, "shares_of_the_highest_filled_state_percent": {"S 3p": 97, "Cd 4d": 2, "the rest": 1}, "shares_of_the_lowest_empty_state_percent": {"S 3p": 52, "the rest": 47}}, "ground_state": {"method": "r²SCAN", "program": "our DFT code", "energy_above_hull_meV_per_atom": 0, "magnetic_order": "none"}, "notes_on_the_results": {"notes": ["Part of P 3p lies far down, among the s bands, which pull its lower mark down to −12.8 eV, and can pull its centre too, which comes out at −7.48 eV, so neither is given as a value.", "The rest of the states lies in shells that aren't named, such as most elements' outer s, or in no orbital, as between the atoms. At the conduction-band bottom it is so large that the named shells are a poor description. Most metals' empty p shells aren't projected on, so their neighbours' counts and shares take in part of that weight."]}, "run_times": {"this_property": ["Our DFT code, r²SCAN single point with density of states (7 atoms, 6×6×6 k-mesh, 12×12×12 k-mesh for the density of states): 14 s on 16 vCPUs (Intel Xeon)."]}}